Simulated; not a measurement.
{"formula": "Ta2O5", "space_group": "Pmmn", "property": "spin–orbit splittings at the band edges", "method": {"name": "r²SCAN with spin–orbit coupling", "program": "dft", "known_error": "In our tests on 11 semiconductors with no atom heavier than tellurium, r²SCAN's split-off energies were typically 5% under the measured ones (in Carrier and Wei, arXiv:cond-mat/0403409), while its gaps are usually too narrow, and its spin splittings have had only one test against measurement (Sakano et al., arXiv:1205.3005)."}, "notes": ["The bands, and so the gap, were made self-consistent with spin–orbit coupling, with no atom moved.", "The crystal has an inversion, which with time reversal keeps every level twofold, so no band's spins are split.", "Coordinates of k are in the reciprocal axes of the conventional cell.", "The remaining notes are on the crystal's structure and ground state.", "The gap in r²SCAN is typically 20 to 30% too narrow, by our tests."], "caution": "The crystal's structure or ground state is in some doubt; see the notes after the results.", "values": {"r²SCAN_gap_without_the_coupling_eV": 2.86, "r²SCAN_gap_with_the_coupling_eV": 2.85, "valence_top_at": "zone-boundary point k = (0.5, 0.5, 0.5)", "conduction_bottom_at": "Γ", "valence_spin_splitting_meV": 0, "valence_spin_splitting_coefficient_α_eV_Å": 0, "conduction_spin_splitting_meV": 0, "conduction_spin_splitting_coefficient_α_eV_Å": 0}, "measured": ["Measured on Ta2O5 (phase not stated): band gap 4.0 eV.", "Measured on Ta2O5 (phase not stated): band gap 3.9 eV.", "Measured on Ta2O5 (Amm2): band gap 4.0 eV (powder, diffuse reflectance)."], "structure": {"origin_choice": 2, "cell": {"a": 3.837, "b": 13.004, "c": 3.876}, "sites": [["Ta", "4e", 0.25, 0.1041, 0.0299], ["O", "2a", 0.25, 0.25, 0.0062], ["O", "4e", 0.25, 0.1008, 0.5095], ["O", "4e", 0.25, 0.5649, 0.9973]], "relaxed_in": "r²SCAN", "starting_structure": "a calculated one from the Materials Project"}, "ground_state": {"method": "r²SCAN", "program": "dft", "energy_above_hull_meV_per_atom": 14, "magnetic_order": "none"}, "notes_on_the_results": {"notes": ["Without the coupling, neither edge is a threefold level that lies clear of the other bands, so no split-off energy is given.", "The remaining notes are on the crystal's structure and ground state.", "The crystal lies 14 meV per atom above another structure of this formula, one built by analogy with a form of Nb₂O₅, in space group C2/c."]}, "run_times": {"this_property": ["r²SCAN+SOC single point with band energies (14 atoms, 50 k-points, with a search for the band edges over many further k-points): 12 s on 16 vCPUs (AMD EPYC)."]}}